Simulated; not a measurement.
{"formula": "Bi2MnTe4", "space_group": "R-3m", "property": "Raman spectrum", "method": {"name": "harmonic modes at Γ, from force constants by displacements in r²SCAN+rVV10, and Raman tensors by perturbation theory in PBEsol, with Placzek's formula for a powder's areas at 532 nm and 300 K, off resonance", "program": "The DFT code, with our own scripts for the modes, their symmetries and their areas", "known_error": "In our tests on 11 magnets with a gap, ten of them with a U, half of 62 measured Raman lines were met within 1.2%, and nine in ten within 3.8%."}, "notes": ["Strongest means of largest area. Widths aren't calculated, and a narrow line may stand taller.", "At third order the DFT code takes a magnet only in a GGA without a U, whose gap is usually far too narrow, and the response may then be several times too large.", "Only a few kinds of bond are examined in naming a mode's motion, so it may also stretch others.", "Scattering by magnons is left out.", "The vibrations are calculated without spin–orbit coupling, which can shift them with such heavy atoms.", "The remaining notes are on the crystal's structure and ground state.", "Without spin–orbit coupling, the gap in r²SCAN+rVV10 of a compound of Pb, Bi or Po can be far wider than the real one, as it is in PbTe and Bi₂Te₃.", "With spin–orbit coupling a gap in r²SCAN+rVV10 is usually too narrow, so it needn't be nearer the real one than the gap without.", "r²SCAN+rVV10 can choose the wrong magnetic order, or give one to a crystal that really has none."], "caution": "Some of these results are doubtful; see the notes after them.", "structure": {"cell": {"a": 4.314, "c": 41.632}, "sites": [["Bi", "6c", 0, 0, 0.4218], ["Mn", "3a", 0, 0, 0], ["Te", "6c", 0, 0, 0.1301], ["Te", "6c", 0, 0, 0.2962]], "relaxed_in": "r²SCAN+rVV10", "starting_structure": "a measured one from the Crystallography Open Database"}, "values": {"lines_allowed_by_symmetry": 6, "strongest_line_cm-1": null, "strongest_line_percent_of_area": null, "strongest_line_efficiency_1e-9_per_cm_per_sr": null, "total_efficiency_1e-9_per_cm_per_sr": null, "lines": [{"frequency_cm-1": 29, "symmetry": "Eg", "area_percent_of_strongest": null, "kinetic_energy_and_motion": "Bi 66%, Te 34%"}, {"frequency_cm-1": 48, "symmetry": "A1g", "area_percent_of_strongest": null, "kinetic_energy_and_motion": "Bi 54%, Te 46%"}, {"frequency_cm-1": 71, "symmetry": "Eg", "area_percent_of_strongest": null, "kinetic_energy_and_motion": "Te 83%, Bi 17%; stretches Bi–Te"}, {"frequency_cm-1": 110, "symmetry": "Eg", "area_percent_of_strongest": null, "kinetic_energy_and_motion": "Te 83%, Bi 17%; stretches Bi–Te"}, {"frequency_cm-1": 120, "symmetry": "A1g", "area_percent_of_strongest": null, "kinetic_energy_and_motion": "Te 100%"}, {"frequency_cm-1": 152, "symmetry": "A1g", "area_percent_of_strongest": null, "kinetic_energy_and_motion": "Te 54%, Bi 46%; stretches Bi–Te"}], "optical_modes_by_where_symmetry_allows_them": {"Raman": "3A1g + 3Eg", "infrared": "3A2u + 3Eu"}, "mean_electronic_permittivity_in_PBEsol": null}, "ground_state": {"method": "r²SCAN+rVV10", "program": "dft", "energy_above_hull_meV_per_atom": 12, "magnetic_order": "antiferromagnetic"}, "notes_on_the_results": {"notes": ["Those differ slightly, which adds to the error of any difference between the runs, and can by itself fail a check.", "The program's own bound on the numerical error of the Raman tensors, in PBEsol, stayed over a quarter of their largest entry on the meshes that were tried. So the lines' areas, the permittivity and any longitudinal frequency are unsettled, and nothing that rests on them counts as a value.", "Its lines under 50 cm⁻¹ aren't counted among the strongest, in the shares or in the efficiencies. They lie close to the laser's own line, and their areas go nearly as the inverse square of an unsure frequency. As calculated, and in percent of the strongest line above 50 cm⁻¹, those areas are 7 at 29 and 117 at 48 cm⁻¹.", "By the unsettled areas, the line of largest area above 50 cm⁻¹, at 110 cm⁻¹ and of symmetry Eg, has an efficiency of 330349 × 10⁻⁹ per cm and steradian, and 41% of the area of all the lines above 50 cm⁻¹. Together, they have 813930 × 10⁻⁹ per cm and steradian.", "The line at 120 cm⁻¹ is 76% as strong as the strongest, so the calculation's error could make them change places.", "For the three strongest lines above 50 cm⁻¹ by the unsettled areas, the sites with at least 15% of the kinetic energy are: Te1 (67%), Bi (17%) and Te2 (16%) in the Eg line at 110 cm⁻¹; Te2 (86%) in the A1g line at 120 cm⁻¹; Te2 (79%) and Bi (17%) in the Eg line at 71 cm⁻¹. An element's sites are numbered in the structure's order.", "The Raman tensors hadn't settled with the k-points and the real-space grids. The DFT code bounds their error by 53% of the largest entry, and a strength goes as their square.", "With a least direct gap of only 0.71 eV in PBEsol, the Raman strengths are rough, and in our test a gap of 1.2 eV gave ZnO the wrong strongest line. They grow fast as a gap narrows, so any error in the gap shows in them, and a laser of 2.33 eV that is near the real gap, or above it, gives other strengths, by resonance.", "A separate calculation of its harmonic spectrum, by frozen waves, found no imaginary mode at its own wavevectors."]}, "run_times": {"this_property": ["r²SCAN+rVV10 finite-difference Γ-point phonons with their ground state (14 atoms, 49 k-points, spin-polarised): 17 min on 16 vCPUs (AMD EPYC).", "r²SCAN+rVV10 finite-difference Γ-point phonons with their ground state (14 atoms, 256 k-points, spin-polarised): 5.8 min on 16 vCPUs (AMD EPYC).", "PBEsol single point, 3 runs (14 atoms, spin-polarised): from 13 s (49 k-points) to 17 s (100 k-points) on 4 vCPUs (AMD EPYC), summing to 43 s.", "PBEsol DFPT Raman tensors and χ⁽²⁾ with their ground state (14 atoms, 49 k-points, 216-point k-mesh for the field's response in a reduced basis, spin-polarised): 2.0 h on 32 vCPUs (AMD EPYC).", "PBEsol DFPT Raman tensors and χ⁽²⁾ with their ground state, stopped by an error (14 atoms, 100 k-points, spin-polarised): 22 min on 16 vCPUs (AMD EPYC).", "PBEsol single point with band energies, 4 runs (14 atoms, 100 k-points, spin-polarised): from 19 s (bands at 19 k-points) to 26 s (bands at 58 k-points) on 16 vCPUs, summing to 86 s.", "Together these used 78 vCPU-hours."]}}